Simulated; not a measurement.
{"series": "Wet etching by H₂O₂, as an oxidant, with 3 further water molecules: Si–H, with F or GeH₃ on the centre", "what_changes": "the number of GeH₃ groups on the centre", "about": "These values are gathered from the members' own records, and the series may have further members that aren't given here. A pair of members is compared in the methods that have both. The methods disagree on it if two put it in opposite orders, each by more than any stated margin, and it's otherwise too close to tell if one is within that margin. Signs are counted likewise. A percentage is null where the mean size is within the margin. Agreement between methods doesn't show that they're right.", "quantities": [{"quantity": "the free-energy barrier at 25 °C, in kJ/mol, as the largest rise from the separate reactants, their complex or an intermediate", "methods_and_checks": ["Each cluster is a free molecule, whose name gives the bond that breaks after a dash, or as atoms 1 and 2 of its SMILES, and one step's rate isn't a film's etch rate. The functionals' values are def2-TZVPD single points by PySCF 2.15.1, in SMD water unless another continuum is named, on B3LYP-D4's structures, which a learned potential proposed, and with B3LYP-D4's vibrations. Any CCSD(T) is Psi4 1.11's DLPNO, with MP2's correction to the basis limit and ωB97M-V's solvation. The separate reactants are the cluster alone, and the etchant with its waters, each at 1 mol/L but for water, which is pure. Every method's barrier is along the path whose top is the lowest found by ωB97M-V, though it may start from a minimum beside that path, and every method's highest free energy is on that same path, which needn't be the lowest by the other methods. These calculations missed their check against measurements. ωB97M-V's barriers are 13 kJ/mol (17%) off on average for molecules in water, and order 49 of 53 clearly different pairs rightly, but its differences are about as far off as the measured ones are large. Against films' etch rates it's 27 kJ/mol (30%) off for Si, Ge and their compounds, and 44 (54%) too low for metals' oxides. It orders only 24 of 35 clear pairs of films rightly, and wrongly makes nitride faster than silica in dilute HF, and Ge slower than Si in H₂O₂.", "In our oxidations by peroxides, ωB97M-V is on average 14 kJ/mol (about 12% of the barrier) above CCSD(T) at 100 highest saddles whose O–O is over 1.7 Å, by up to 49, but on average level with it at 292 shorter ones. So a barrier with a long O–O is probably too high, and its choice between two mechanisms with unlike O–O lengths is unreliable.", "The products' complex is the lowest oxidised form that was found, which may lie further steps beyond the last saddle."], "members": [{"member": "SiF₃–H", "note": "Oxidation in several steps.", "ωB97M-V": 77.4, "PBE0-D3(BJ)": 59.1, "r²SCAN-D4": 23.3, "LC-ωPBE-D3(BJ)": 93.4, "CCSD(T)": 79.4, "ωB97M-V in C-PCM": 80.0}, {"member": "Si(GeH₃)F₂–H", "note": "Oxidation in several steps.", "ωB97M-V": 95.7, "PBE0-D3(BJ)": 70.9, "r²SCAN-D4": 31.8, "LC-ωPBE-D3(BJ)": 112.5, "ωB97M-V in C-PCM": 102.9}, {"member": "Si(GeH₃)₃–H", "note": "Oxidation in several steps.", "ωB97M-V": 146.3, "PBE0-D3(BJ)": 133.0, "r²SCAN-D4": 102.2, "LC-ωPBE-D3(BJ)": 167.3, "ωB97M-V in C-PCM": 150.1}], "agreement": {"margin": 4.0, "all methods": {"on_each_member's_sign": {"agree": 3, "disagree": 0}, "on_each_pair's_order": {"agree": 3, "disagree": 0}}, "PBE0-D3(BJ) against ωB97M-V": {"on_each_member's_sign": {"agree": 3, "disagree": 0}, "on_each_pair's_order": {"agree": 3, "disagree": 0}, "mean_difference": -18.8, "mean_absolute_difference_as_percent_of_the_mean_size": 17.7, "mean_absolute_difference_in_changes_between_members_as_percent_of_their_mean_size": 16.7}, "r²SCAN-D4 against ωB97M-V": {"on_each_member's_sign": {"agree": 3, "disagree": 0}, "on_each_pair's_order": {"agree": 3, "disagree": 0}, "mean_difference": -54.0, "mean_absolute_difference_as_percent_of_the_mean_size": 50.8, "mean_absolute_difference_in_changes_between_members_as_percent_of_their_mean_size": 28.7}, "LC-ωPBE-D3(BJ) against ωB97M-V": {"on_each_member's_sign": {"agree": 3, "disagree": 0}, "on_each_pair's_order": {"agree": 3, "disagree": 0}, "mean_difference": 17.9, "mean_absolute_difference_as_percent_of_the_mean_size": 16.8, "mean_absolute_difference_in_changes_between_members_as_percent_of_their_mean_size": 7.3}, "ωB97M-V in C-PCM against ωB97M-V": {"on_each_member's_sign": {"agree": 3, "disagree": 0}, "on_each_pair's_order": {"agree": 3, "disagree": 0}, "mean_difference": 4.53, "mean_absolute_difference_as_percent_of_the_mean_size": 4.3, "mean_absolute_difference_in_changes_between_members_as_percent_of_their_mean_size": 6.7}}}, {"quantity": "the path's highest free energy above the separate reactants at 25 °C, in kJ/mol", "methods_and_checks": ["Each cluster is a free molecule, whose name gives the bond that breaks after a dash, or as atoms 1 and 2 of its SMILES, and one step's rate isn't a film's etch rate. The functionals' values are def2-TZVPD single points by PySCF 2.15.1, in SMD water unless another continuum is named, on B3LYP-D4's structures, which a learned potential proposed, and with B3LYP-D4's vibrations. Any CCSD(T) is Psi4 1.11's DLPNO, with MP2's correction to the basis limit and ωB97M-V's solvation. The separate reactants are the cluster alone, and the etchant with its waters, each at 1 mol/L but for water, which is pure. Every method's barrier is along the path whose top is the lowest found by ωB97M-V, though it may start from a minimum beside that path, and every method's highest free energy is on that same path, which needn't be the lowest by the other methods. These calculations missed their check against measurements. ωB97M-V's barriers are 13 kJ/mol (17%) off on average for molecules in water, and order 49 of 53 clearly different pairs rightly, but its differences are about as far off as the measured ones are large. Against films' etch rates it's 27 kJ/mol (30%) off for Si, Ge and their compounds, and 44 (54%) too low for metals' oxides. It orders only 24 of 35 clear pairs of films rightly, and wrongly makes nitride faster than silica in dilute HF, and Ge slower than Si in H₂O₂.", "In our oxidations by peroxides, ωB97M-V is on average 14 kJ/mol (about 12% of the barrier) above CCSD(T) at 100 highest saddles whose O–O is over 1.7 Å, by up to 49, but on average level with it at 292 shorter ones. So a barrier with a long O–O is probably too high, and its choice between two mechanisms with unlike O–O lengths is unreliable.", "The products' complex is the lowest oxidised form that was found, which may lie further steps beyond the last saddle."], "members": [{"member": "SiF₃–H", "ωB97M-V": 77.4, "PBE0-D3(BJ)": 59.1, "r²SCAN-D4": 23.3, "LC-ωPBE-D3(BJ)": 93.4, "CCSD(T)": 79.4, "ωB97M-V in C-PCM": 80.0}, {"member": "Si(GeH₃)F₂–H", "ωB97M-V": 95.7, "PBE0-D3(BJ)": 70.9, "r²SCAN-D4": 31.8, "LC-ωPBE-D3(BJ)": 112.5, "ωB97M-V in C-PCM": 102.9}, {"member": "Si(GeH₃)₃–H", "ωB97M-V": 146.3, "PBE0-D3(BJ)": 133.0, "r²SCAN-D4": 102.2, "LC-ωPBE-D3(BJ)": 167.3, "ωB97M-V in C-PCM": 150.1}], "agreement": {"margin": 4.0, "all methods": {"on_each_member's_sign": {"agree": 3, "disagree": 0}, "on_each_pair's_order": {"agree": 3, "disagree": 0}}, "PBE0-D3(BJ) against ωB97M-V": {"on_each_member's_sign": {"agree": 3, "disagree": 0}, "on_each_pair's_order": {"agree": 3, "disagree": 0}, "mean_difference": -18.8, "mean_absolute_difference_as_percent_of_the_mean_size": 17.7, "mean_absolute_difference_in_changes_between_members_as_percent_of_their_mean_size": 16.7}, "r²SCAN-D4 against ωB97M-V": {"on_each_member's_sign": {"agree": 3, "disagree": 0}, "on_each_pair's_order": {"agree": 3, "disagree": 0}, "mean_difference": -54.0, "mean_absolute_difference_as_percent_of_the_mean_size": 50.8, "mean_absolute_difference_in_changes_between_members_as_percent_of_their_mean_size": 28.7}, "LC-ωPBE-D3(BJ) against ωB97M-V": {"on_each_member's_sign": {"agree": 3, "disagree": 0}, "on_each_pair's_order": {"agree": 3, "disagree": 0}, "mean_difference": 17.9, "mean_absolute_difference_as_percent_of_the_mean_size": 16.8, "mean_absolute_difference_in_changes_between_members_as_percent_of_their_mean_size": 7.3}, "ωB97M-V in C-PCM against ωB97M-V": {"on_each_member's_sign": {"agree": 3, "disagree": 0}, "on_each_pair's_order": {"agree": 3, "disagree": 0}, "mean_difference": 4.53, "mean_absolute_difference_as_percent_of_the_mean_size": 4.3, "mean_absolute_difference_in_changes_between_members_as_percent_of_their_mean_size": 6.7}}}, {"quantity": "the free energy of the whole reaction with the neutral reagent, between separate molecules with no explicit water at 25 °C, in kJ/mol", "methods_and_checks": ["Each cluster is a free molecule, whose name gives the bond that breaks after a dash, or as atoms 1 and 2 of its SMILES, and one step's rate isn't a film's etch rate. The functionals' values are def2-TZVPD single points by PySCF 2.15.1, in SMD water unless another continuum is named, on B3LYP-D4's structures, which a learned potential proposed, and with B3LYP-D4's vibrations. Any CCSD(T) is Psi4 1.11's DLPNO, with MP2's correction to the basis limit and ωB97M-V's solvation. The separate reactants are the cluster alone, and the etchant with its waters, each at 1 mol/L but for water, which is pure.", "Against eight measured equilibria, ωB97M-V's net reactions are 28 kJ/mol (109%) too favourable for the four in which HF replaces a borate's OH, and 6 (47%) off on average for the rest."], "members": [{"member": "SiF₃–H", "ωB97M-V": -442.5, "PBE0-D3(BJ)": -437.4, "r²SCAN-D4": -442.3, "LC-ωPBE-D3(BJ)": -442.9, "CCSD(T)": -455.8, "ωB97M-V in C-PCM": -440.4}, {"member": "Si(GeH₃)F₂–H", "ωB97M-V": -452.6, "PBE0-D3(BJ)": -445.5, "r²SCAN-D4": -449.2, "LC-ωPBE-D3(BJ)": -452.8, "CCSD(T)": -463.6, "ωB97M-V in C-PCM": -450.2}, {"member": "Si(GeH₃)₃–H", "ωB97M-V": -396.9, "PBE0-D3(BJ)": -390.2, "r²SCAN-D4": -393.1, "LC-ωPBE-D3(BJ)": -397.0, "CCSD(T)": -407.9, "ωB97M-V in C-PCM": -394.5}], "agreement": {"margin": 4.0, "all methods": {"on_each_member's_sign": {"agree": 3, "disagree": 0}, "on_each_pair's_order": {"agree": 3, "disagree": 0}}, "PBE0-D3(BJ) against ωB97M-V": {"on_each_member's_sign": {"agree": 3, "disagree": 0}, "on_each_pair's_order": {"agree": 3, "disagree": 0}, "mean_difference": 6.3, "mean_absolute_difference_as_percent_of_the_mean_size": 1.5, "mean_absolute_difference_in_changes_between_members_as_percent_of_their_mean_size": 3.6}, "r²SCAN-D4 against ωB97M-V": {"on_each_member's_sign": {"agree": 3, "disagree": 0}, "on_each_pair's_order": {"agree": 3, "disagree": 0}, "mean_difference": 2.47, "mean_absolute_difference_as_percent_of_the_mean_size": 0.6, "mean_absolute_difference_in_changes_between_members_as_percent_of_their_mean_size": 6.5}, "LC-ωPBE-D3(BJ) against ωB97M-V": {"on_each_member's_sign": {"agree": 3, "disagree": 0}, "on_each_pair's_order": {"agree": 3, "disagree": 0}, "mean_difference": -0.233, "mean_absolute_difference_as_percent_of_the_mean_size": 0.1, "mean_absolute_difference_in_changes_between_members_as_percent_of_their_mean_size": 0.5}, "CCSD(T) against ωB97M-V": {"on_each_member's_sign": {"agree": 3, "disagree": 0}, "on_each_pair's_order": {"agree": 3, "disagree": 0}, "mean_difference": -11.8, "mean_absolute_difference_as_percent_of_the_mean_size": 2.7, "mean_absolute_difference_in_changes_between_members_as_percent_of_their_mean_size": 4.1}, "ωB97M-V in C-PCM against ωB97M-V": {"on_each_member's_sign": {"agree": 3, "disagree": 0}, "on_each_pair's_order": {"agree": 3, "disagree": 0}, "mean_difference": 2.3, "mean_absolute_difference_as_percent_of_the_mean_size": 0.5, "mean_absolute_difference_in_changes_between_members_as_percent_of_their_mean_size": 0.5}}}]}